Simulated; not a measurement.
{"case": "P in place of Si at the interface of TiSi(101) on Si(001)", "method": "The results below are calculated by density functional theory, and not measured. Each follows the name of its functional. The learned potential PET-MAD relaxed 251 starting structures. From its lowest and displacements of the best, r²SCAN in our DFT code (PAW, 500 eV, Gaussian smearing of 0.1 eV) relaxed 18 to 0.02 eV/Å on a shifted 3×3 k-mesh, and gave the listed sites' values on 6×6. The slab has a dipole correction. Its two ends are held, at the distance that PET-MAD's relaxation or else the clean cell gave, unless r²SCAN's stress across it was over 0.3 GPa and so reset that. HSE06, also in our DFT code, ran on the whole cell at r²SCAN's structures. Its value is its difference from r²SCAN on 4×4, added to r²SCAN's. Taking that on 3×3 instead moves the energies and shifts that are given by up to 0.01 eV. For 4 of HSE06's sites our DFT code warned that a state with a gap or unpaired electrons might lie lower, which wasn't pursued. Band edges are the bulk crystal's in the same functional, placed in the cell by the potential at its atoms. For the lower density, only each region's lowest site, and any undistorted rival of a distorted one, were relaxed again by r²SCAN in a wider cell, with spin where they had it and values on 3×3. The meshes leave a change of under about 0.03 eV between the densities unresolved. A site has spin only where a moment is given. Nothing has spin–orbit coupling.", "check_against_measurements": "This method failed its check against measurements: r²SCAN missed 14 segregation and partition energies at silicides and germanides by 0.46 eV (root mean square), against 0.28 eV for guessing zero, though nearly all of those rest on one study each and about half weren't at equilibrium. Its shifts at the lowest site missed 22 measured changes in the effective barrier, mostly at unknown densities of dopant, by 0.26 eV, against 0.29 eV for guessing no change, and had the right sign for only 11 of the 15 that were 0.1 eV or more. No measurement tested the segregation energy from the semiconductor's interior, which site is lowest, the barriers themselves, or any value in HSE06 or at the lower density.", "numerical_checks": "In 24 cases at contacts, r²SCAN single points in VASP came within 0.08 eV of our DFT code's for one segregation energy each and any shift, and a finer k-mesh moved those by up to 0.04 eV. A longer search found no lower site for that energy but for a form of Se in Si that only a dense sheet can take. A slab thinner by a fifth moved four dopants' energies at one contact by up to 0.07 eV from the semiconductor's interior and 0.13 eV from the metal's.", "limits": "This is one ordered interface at 0 K, with one dopant atom in each cell. It has no steps, dislocations, vacancies, clusters or second phases, which can dominate a real sample, and nothing tests whether so much of the dopant would dissolve.", "interface": "Calculated figures here are r²SCAN's, unless another method is named. TiSi (FeB type, space group Pnma, with a = 6.51, b = 3.63 and c = 4.99 Å before straining) is laid with its (101) face on Si(001), and its [0 1 0] direction along the semiconductor's [1 −1 0]. The semiconductor has r²SCAN's own lattice, and the contact is strained to fit it, by +6.0% along that direction and −6.1% across it. This orientation was picked because it fits a small cell, and needn't be the one in which a real film grows. The Si ends in a plane of 4 Si, with 2 bonds between those atoms. The next plane has 4 Si and 2 Ti, and the one over it 4 Si and 2 Ti. The bonds from the semiconductor to the contact, up to 1.2 times the sum of the covalent radii, are 8 Si–Ti of 2.70 to 2.83 Å and 2 Si–Si of 2.55 Å. The slab has 30 Å of the semiconductor under 13 Å of the contact. The contact's far face is held on the strained crystal's sites, and is bare. Hydrogen closes every bond of the semiconductor's far face. The learned potential PET-MAD searched over where each crystal ends and how the two lie, with single atoms of Ti and Si added or removed, and r²SCAN relaxed 10 of its lowest structures. The lowest of those was taken. Short anneals with that potential then found no lower arrangement of the same atoms. The search may have missed a lower structure, and kept only abrupt ones, so any mixing or further reaction of the two crystals is left out. The structure wasn't compared with a measured one.", "definitions": "The segregation energy is that of the cell with P on the lowest site found at the interface, less that with it on the lowest found in one side's interior, both in place of Si. It is negative where the dopant prefers the interface, which reaches from about 3.6 Å under the boundary to 4.0 Å over it. The boundary is the height at which Si, below, meets TiSi. The energies in sites count from that lowest site at the interface. Every cell is neutral and has one dopant, so in an interior too the dopants form a sheet. Its carriers can pass to the other side, 1 to 2 nm away, so that reference isn't a bulk crystal's at a set Fermi level. The shift is the doped cell's barrier for electrons less the clean cell's, from the electrostatic potential at the deep atoms of each side, so that it includes any band bending in the first 1 to 2 nm. The barrier for holes changes by as much the other way. A barrier lies between the Fermi level and a band edge of bulk Si, and is negative where the Fermi level is in that band. P was also tried in place of Ti or as an interstitial, with DFT only where the potential put that near the lowest. Sites that replace different atoms are compared at the chemical potentials that the crystals Si and TiSi set.", "warnings": ["Some of these results are doubtful; see the notes after them."], "dopant_density_in_1e14_per_cm2": 1.69, "segregation_energy_eV": {"from the interior of Si": {"r2SCAN": -0.95, "HSE06": -1.0}, "from the interior of TiSi": {"r2SCAN": 0.02, "HSE06": 0.03}}, "electron_barrier_shift_eV": {"r2SCAN": -0.03, "HSE06": -0.03}, "lowest_site_at_the_interface": {"relaxed_in": "r2SCAN", "place": "the second atomic layer of TiSi", "sort": "in place of Si", "height_over_the_boundary_A": 2.2, "neighbours": "6 Ti at 2.53 to 2.56 Å", "replaces_atom": 104}, "partition_energy_eV": {"inside TiSi less inside Si": {"r2SCAN": -0.96, "HSE06": -1.03}}, "barriers_eV": {"r2SCAN": {"clean": {"for electrons": 0.44, "for holes": 0.34}, "doped": {"for electrons": 0.41, "for holes": 0.37}}, "HSE06": {"clean": {"for electrons": 0.6, "for holes": 0.56}, "doped": {"for electrons": 0.57, "for holes": 0.59}}}, "at_a_lower_density_in_r2SCAN": {"dopant_density_in_1e14_per_cm2": 0.84, "segregation_energy_eV": {"from the interior of Si": -0.91, "from the interior of TiSi": 0.0}, "electron_barrier_shift_eV": -0.01, "neighbours_at_the_interface": "6 Ti at 2.52 to 2.57 Å"}, "sites": [{"relaxed_in": "r2SCAN", "place": "the interior of Si", "sort": "in place of Si", "height_over_the_boundary_A": -15.6, "neighbours": "4 Si at 2.36 Å", "replaces_atom": 44, "counts_as_the_interface": false, "energy_eV": {"r2SCAN": 0.95, "HSE06": 1.0}, "raises_the_upper_ends_levels_against_the_lowers_by_eV": {"r2SCAN": 0.52}}, {"relaxed_in": "r2SCAN", "place": "the seventh atomic layer of Si", "sort": "in place of Si", "height_over_the_boundary_A": -8.8, "neighbours": "4 Si at 2.35 to 2.36 Å", "replaces_atom": 58, "counts_as_the_interface": false, "energy_eV": {"r2SCAN": 0.85}, "raises_the_upper_ends_levels_against_the_lowers_by_eV": {"r2SCAN": 0.47}}, {"relaxed_in": "r2SCAN", "place": "the third atomic layer of Si", "sort": "in place of Si", "height_over_the_boundary_A": -3.4, "neighbours": "4 Si at 2.33 to 2.36 Å", "replaces_atom": 86, "counts_as_the_interface": true, "energy_eV": {"r2SCAN": 0.54, "HSE06": 0.5}, "electron_barrier_shift_eV": {"r2SCAN": -0.47, "HSE06": -0.6}}, {"relaxed_in": "r2SCAN", "place": "the second atomic layer of Si", "sort": "in place of Si", "height_over_the_boundary_A": -2.0, "neighbours": "4 Si at 2.31 to 2.42 Å", "replaces_atom": 81, "counts_as_the_interface": true, "energy_eV": {"r2SCAN": 0.19}, "electron_barrier_shift_eV": {"r2SCAN": -0.32}}, {"relaxed_in": "r2SCAN", "place": "the first atomic layer of Si", "sort": "in place of Si", "height_over_the_boundary_A": -0.9, "neighbours": "3 Si at 2.35 to 2.48 Å and 2 Ti at 2.67 Å", "replaces_atom": 82, "counts_as_the_interface": true, "energy_eV": {"r2SCAN": 0.52}, "electron_barrier_shift_eV": {"r2SCAN": -0.16}}, {"relaxed_in": "r2SCAN", "place": "the first atomic layer of TiSi", "sort": "in place of Si", "height_over_the_boundary_A": 1.1, "neighbours": "2 Si at 2.43 to 2.44 Å and 4 Ti at 2.48 to 2.54 Å", "replaces_atom": 107, "counts_as_the_interface": true, "energy_eV": {"r2SCAN": 0.07, "HSE06": 0.04}, "electron_barrier_shift_eV": {"r2SCAN": -0.07, "HSE06": -0.08}}, {"relaxed_in": "r2SCAN", "place": "the second atomic layer of TiSi", "sort": "in place of Si", "height_over_the_boundary_A": 2.0, "neighbours": "6 Ti at 2.43 to 2.56 Å and 2 Si at 2.54 Å", "replaces_atom": 105, "counts_as_the_interface": true, "energy_eV": {"r2SCAN": 0.1}, "electron_barrier_shift_eV": {"r2SCAN": -0.05}}, {"relaxed_in": "r2SCAN", "place": "the second atomic layer of TiSi", "sort": "in place of Si", "height_over_the_boundary_A": 2.2, "neighbours": "6 Ti at 2.53 to 2.56 Å", "replaces_atom": 104, "counts_as_the_interface": true, "energy_eV": {"r2SCAN": 0.0, "HSE06": 0.0}, "electron_barrier_shift_eV": {"r2SCAN": -0.03, "HSE06": -0.03}}, {"relaxed_in": "r2SCAN", "place": "the interior of TiSi", "sort": "in place of Si", "height_over_the_boundary_A": 8.6, "neighbours": "2 Si at 2.50 Å and 7 Ti at 2.53 to 2.68 Å", "replaces_atom": 132, "counts_as_the_interface": false, "energy_eV": {"r2SCAN": -0.01}}, {"relaxed_in": "r2SCAN", "place": "the interior of TiSi", "sort": "in place of Si", "height_over_the_boundary_A": 8.9, "neighbours": "2 Si at 2.48 Å and 7 Ti at 2.49 to 2.60 Å", "replaces_atom": 133, "counts_as_the_interface": false, "energy_eV": {"r2SCAN": -0.02, "HSE06": -0.03}}], "change_in_an_electrons_potential_energy": {"about": "In r²SCAN, with the dopant on that lowest site: the median over the other atoms in slices of 4 Å, against the deep atoms of Si.", "height_over_the_boundary_A": [-30, -27, -22, -18, -14, -10, -6, -2, 2, 6, 10, 13], "eV": [0.0, 0.0, 0.0, 0.0, 0.0, 0.0, 0.0, -0.01, -0.04, 0.01, 0.02, 0.03]}, "structures": {"about": "Cartesian positions in Å, both relaxed in r²SCAN. The doped one has the lowest site at the interface, and began from PET-MAD's relaxed structure. Atoms count from 1.", "cell": [[7.6993, 0.0, 0.0], [0.0, 7.6993, 0.0], [0.0, 0.0, 58.937]], "boundary_z": 38.38, "held_atoms": [1, 2, 9, 10, 17, 18, 25, 26, 33, 34, 35, 36, 37, 38, 39, 40, 143, 144, 146, 147, 148, 149, 154, 155, 157, 158, 159, 160], "clean": ["Si 3.558 3.859 7.873", "Si 3.905 5.785 9.158", "Si 5.826 1.935 10.518", "Si 5.789 3.859 11.877", "Si 0.015 0.010 13.238", "Si 0.017 1.935 14.599", "Si 1.942 5.784 15.960", "Si 1.942 0.009 17.321", "Si 3.558 0.010 7.871", "Si 3.905 1.934 9.159", "Si 5.826 5.784 10.518", "Si 5.789 0.010 11.878", "Si 0.015 3.859 13.238", "Si 0.017 5.784 14.599", "Si 1.942 1.934 15.960", "Si 1.942 3.859 17.322", "Si 7.407 3.860 7.876", "Si 0.057 5.785 9.161", "Si 1.977 1.935 10.519", "Si 1.940 3.860 11.879", "Si 3.865 0.010 13.239", "Si 3.867 1.935 14.600", "Si 5.792 5.784 15.960", "Si 5.792 0.009 17.321", "Si 7.407 0.011 7.877", "Si 0.057 1.935 9.160", "Si 1.977 5.784 10.519", "Si 1.940 0.010 11.879", "Si 3.865 3.859 13.239", "Si 3.867 5.784 14.600", "Si 5.792 1.934 15.960", "Si 5.792 3.859 17.322", "H 2.086 3.859 7.664", "H 4.129 3.859 6.501", "H 2.086 0.010 7.659", "H 4.132 0.010 6.502", "H 0.270 3.860 6.501", "H 5.933 3.861 7.679", "H 5.932 0.012 7.684", "H 0.266 0.010 6.500", "Si 3.867 3.859 18.683", "Si 3.867 5.784 20.044", "Si 5.792 1.933 21.404", "Si 5.792 3.858 22.764", "Si 0.018 0.009 24.129", "Si 0.018 1.936 25.489", "Si 1.943 5.779 26.847", "Si 1.943 0.006 28.202", "Si 3.868 3.860 29.581", "Si 3.867 0.009 18.682", "Si 3.867 1.933 20.043", "Si 5.792 5.784 21.405", "Si 5.792 0.009 22.767", "Si 0.018 3.857 24.124", "Si 0.018 5.780 25.487", "Si 1.943 1.936 26.850", "Si 1.943 3.859 28.217", "Si 3.868 0.005 29.560", "Si 0.018 3.859 18.683", "Si 0.018 5.784 20.044", "Si 1.942 1.933 21.404", "Si 1.942 3.858 22.764", "Si 3.867 0.009 24.129", "Si 3.867 1.936 25.489", "Si 5.792 5.779 26.847", "Si 5.792 0.006 28.202", "Si 0.018 3.860 29.581", "Si 0.018 0.009 18.682", "Si 0.018 1.933 20.043", "Si 1.942 5.784 21.405", "Si 1.942 0.009 22.767", "Si 3.867 3.857 24.124", "Si 3.867 5.780 25.487", "Si 5.792 1.936 26.850", "Si 5.792 3.859 28.217", "Si 0.018 0.005 29.560", "Si 3.868 5.793 30.936", "Si 5.792 1.918 32.286", "Si 5.792 3.852 33.621", "Si 0.018 0.026 35.060", "Si 0.018 1.956 36.416", "Si 1.943 4.908 37.554", "Si 3.868 1.921 30.927", "Si 5.792 5.797 32.298", "Si 5.792 0.013 33.684", "Si 0.018 3.820 34.972", "Si 0.018 5.747 36.340", "Si 1.943 2.476 37.736", "Si 0.018 5.793 30.936", "Si 1.943 1.918 32.286", "Si 1.943 3.851 33.621", "Si 3.868 0.026 35.060", "Si 3.868 1.956 36.416", "Si 5.793 4.908 37.555", "Si 0.018 1.921 30.927", "Si 1.943 5.797 32.299", "Si 1.943 0.013 33.684", "Si 3.868 3.820 34.972", "Si 3.868 5.747 36.341", "Si 5.792 2.475 37.736", "Ti 0.018 6.099 39.031", "Ti 1.943 6.933 41.613", "Ti 1.943 2.291 40.561", "Si 0.018 0.567 40.462", "Si 1.943 4.845 40.227", "Si 1.943 0.226 38.945", "Si 0.018 3.559 39.370", "Ti 0.018 1.436 42.909", "Ti 1.943 5.262 44.535", "Ti 0.018 4.492 41.888", "Si 0.018 3.557 44.438", "Si 1.943 0.146 44.112", "Si 1.943 3.149 42.990", "Si 0.018 6.550 43.343", "Ti 3.868 6.099 39.031", "Ti 5.792 6.933 41.613", "Ti 5.793 2.291 40.560", "Si 3.868 0.567 40.462", "Si 5.793 4.845 40.227", "Si 5.792 0.225 38.945", "Si 3.868 3.559 39.371", "Ti 3.868 1.436 42.909", "Ti 5.793 5.262 44.535", "Ti 3.867 4.492 41.888", "Si 3.868 3.557 44.438", "Si 5.793 0.146 44.111", "Si 5.793 3.149 42.990", "Si 3.868 6.550 43.343", "Ti 1.943 2.208 45.552", "Ti 0.018 4.408 46.861", "Ti 0.018 7.451 45.845", "Si 1.943 6.110 46.969", "Si 0.018 1.820 47.286", "Ti 5.792 2.208 45.552", "Ti 3.868 4.408 46.861", "Ti 3.868 7.451 45.845", "Si 5.793 6.110 46.969", "Si 3.868 1.820 47.286", "Ti 1.943 5.149 49.510", "Ti 1.943 0.538 48.501", "Si 0.018 6.525 48.433", "Si 1.943 3.115 48.041", "Ti 0.018 7.388 50.852", "Ti 1.943 3.520 52.437", "Ti 0.018 2.761 49.760", "Si 0.018 1.816 52.369", "Si 1.943 6.098 52.033", "Si 1.943 1.393 50.919", "Si 0.018 4.810 51.255", "Ti 5.793 5.149 49.510", "Ti 5.793 0.538 48.501", "Si 3.868 6.525 48.433", "Si 5.793 3.115 48.040", "Ti 3.868 7.388 50.852", "Ti 5.793 3.520 52.437", "Ti 3.868 2.761 49.760", "Si 3.868 1.816 52.369", "Si 5.793 6.098 52.033", "Si 5.793 1.393 50.919", "Si 3.868 4.810 51.255"], "doped": ["Si 3.558 3.859 7.850", "Si 3.905 5.785 9.136", "Si 5.826 1.937 10.497", "Si 5.789 3.862 11.859", "Si 0.015 0.014 13.221", "Si 0.018 1.940 14.583", "Si 1.943 5.791 15.946", "Si 1.943 0.017 17.309", "Si 3.558 0.010 7.849", "Si 3.905 1.934 9.136", "Si 5.825 5.787 10.498", "Si 5.789 0.013 11.859", "Si 0.015 3.864 13.221", "Si 0.018 5.789 14.583", "Si 1.943 1.942 15.946", "Si 1.943 3.867 17.309", "Si 7.407 3.860 7.854", "Si 0.057 5.785 9.139", "Si 1.977 1.937 10.499", "Si 1.940 3.862 11.860", "Si 3.865 0.014 13.222", "Si 3.868 1.940 14.584", "Si 5.793 5.791 15.946", "Si 5.793 0.017 17.309", "Si 7.407 0.011 7.854", "Si 0.057 1.935 9.138", "Si 1.977 5.787 10.499", "Si 1.940 0.013 11.860", "Si 3.865 3.864 13.222", "Si 3.868 5.789 14.584", "Si 5.793 1.942 15.946", "Si 5.793 3.867 17.309", "H 2.086 3.859 7.642", "H 4.129 3.859 6.479", "H 2.086 0.010 7.637", "H 4.132 0.010 6.479", "H 0.270 3.860 6.479", "H 5.933 3.861 7.657", "H 5.932 0.012 7.662", "H 0.266 0.010 6.478", "Si 3.868 3.869 18.672", "Si 3.868 5.794 20.034", "Si 5.793 1.946 21.397", "Si 5.794 3.871 22.758", "Si 0.019 0.024 24.125", "Si 0.020 1.952 25.486", "Si 1.945 5.798 26.847", "Si 1.945 0.026 28.203", "Si 3.870 3.881 29.582", "Si 3.868 0.019 18.671", "Si 3.868 1.944 20.034", "Si 5.793 5.797 21.397", "Si 5.794 0.022 22.761", "Si 0.019 3.873 24.120", "Si 0.020 5.797 25.484", "Si 1.944 1.955 26.849", "Si 1.945 3.878 28.217", "Si 3.870 0.029 29.562", "Si 0.018 3.869 18.672", "Si 0.019 5.794 20.035", "Si 1.943 1.946 21.397", "Si 1.944 3.871 22.758", "Si 3.869 0.025 24.125", "Si 3.870 1.952 25.486", "Si 5.794 5.798 26.847", "Si 5.796 0.026 28.204", "Si 0.021 3.881 29.583", "Si 0.018 0.019 18.671", "Si 0.019 1.944 20.034", "Si 1.943 5.797 21.397", "Si 1.944 0.022 22.761", "Si 3.869 3.874 24.121", "Si 3.869 5.797 25.484", "Si 5.795 1.955 26.849", "Si 5.795 3.879 28.217", "Si 0.021 0.027 29.565", "Si 3.869 5.816 30.936", "Si 5.794 1.944 32.293", "Si 5.789 3.878 33.631", "Si 0.017 0.049 35.060", "Si 0.016 1.984 36.404", "Si 1.937 4.937 37.566", "Si 3.869 1.946 30.931", "Si 5.791 5.820 32.302", "Si 5.790 0.037 33.687", "Si 0.018 3.856 34.975", "Si 0.015 5.779 36.356", "Si 1.923 2.503 37.739", "Si 0.020 5.814 30.941", "Si 1.945 1.944 32.293", "Si 1.946 3.878 33.631", "Si 3.868 0.054 35.068", "Si 3.867 1.978 36.437", "Si 5.793 4.937 37.565", "Si 0.020 1.945 30.931", "Si 1.948 5.820 32.303", "Si 1.945 0.037 33.688", "Si 3.868 3.847 34.991", "Si 3.866 5.779 36.356", "Si 5.808 2.503 37.740", "Ti 0.014 6.162 39.069", "Ti 1.919 6.957 41.601", "Ti 1.868 2.283 40.543", "P 0.013 0.565 40.534", "Si 1.942 4.860 40.236", "Si 1.973 0.243 38.901", "Si 0.014 3.621 39.344", "Ti 0.014 1.422 42.914", "Ti 1.953 5.256 44.525", "Ti 0.017 4.491 41.892", "Si 0.016 3.557 44.441", "Si 1.941 0.143 44.109", "Si 1.937 3.138 42.985", "Si 0.015 6.534 43.365", "Ti 3.866 6.101 39.050", "Ti 5.810 6.958 41.601", "Ti 5.860 2.285 40.545", "Si 3.864 0.594 40.448", "Si 5.787 4.859 40.239", "Si 5.759 0.246 38.903", "Si 3.864 3.541 39.385", "Ti 3.866 1.436 42.906", "Ti 5.777 5.257 44.526", "Ti 3.862 4.484 41.898", "Si 3.865 3.547 44.440", "Si 5.790 0.143 44.111", "Si 5.793 3.141 42.985", "Si 3.864 6.557 43.331", "Ti 1.938 2.205 45.548", "Ti 0.016 4.406 46.863", "Ti 0.017 7.450 45.848", "Si 1.942 6.105 46.962", "Si 0.017 1.818 47.288", "Ti 5.793 2.205 45.548", "Ti 3.867 4.405 46.860", "Ti 3.865 7.446 45.839", "Si 5.791 6.107 46.962", "Si 3.866 1.817 47.285", "Ti 1.942 5.147 49.509", "Ti 1.943 0.536 48.499", "Si 0.017 6.523 48.433", "Si 1.942 3.113 48.038", "Ti 0.018 7.388 50.852", "Ti 1.943 3.520 52.437", "Ti 0.018 2.758 49.760", "Si 0.018 1.816 52.369", "Si 1.943 6.098 52.034", "Si 1.943 1.393 50.920", "Si 0.018 4.810 51.255", "Ti 5.792 5.147 49.508", "Ti 5.791 0.536 48.499", "Si 3.867 6.522 48.433", "Si 5.792 3.112 48.039", "Ti 3.868 7.388 50.852", "Ti 5.793 3.520 52.437", "Ti 3.867 2.758 49.759", "Si 3.868 1.816 52.369", "Si 5.793 6.098 52.034", "Si 5.793 1.393 50.920", "Si 3.868 4.810 51.255"]}, "notes_on_the_results": {"warnings": ["On some of the other sites r²SCAN's Fermi level reaches a band edge, which limits their shifts."]}, "run_times": ["r²SCAN relaxation in our DFT code, 23 runs (160 to 320 atoms): 193 to 868 s each on 16 vCPUs (AMD EPYC).", "search of the dopant's sites with the learned potential PET-MAD (160 atoms): 588 s on 16 vCPUs (AMD EPYC).", "r²SCAN single point in our DFT code, 30 runs (160 to 320 atoms): 110 to 745 s each on 16 vCPUs (AMD EPYC).", "HSE06 single point in our DFT code, 11 runs (160 atoms): 278 to 783 s each on 32 vCPUs (AMD EPYC).", "run in our DFT code that needed a larger machine (160 atoms): 462 s on 32 vCPUs (AMD EPYC).", "HSE06 single point in our DFT code (160 atoms): 957 s on 60 vCPUs (Intel Xeon).", "r²SCAN band edges of a bulk crystal in our DFT code, 2 runs (2 atoms): 5 s each on 16 vCPUs (AMD EPYC).", "HSE06 band edges of a bulk crystal in our DFT code (2 atoms): 7 s on 16 vCPUs (AMD EPYC)."]}